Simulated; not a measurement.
{"material": "amorphous Hf₃₃La₃₀Al₂₉Si₈ oxide", "nominal_atomic_percent": {"Al": 10.72, "Hf": 12.2, "La": 11.09, "O": 63.03, "Si": 2.96}, "how_its_cells_were_made": "The learned potential PET-MAD-S 1.6 cooled 6 melts of about 100 atoms (starting temperature 3900 to 4500 K) at 86 to 99 K/ps, with its pressure corrected to DFT's, to 45% of their starting temperature, and then to 300 K in a few ps. VASP, in r²SCAN+rVV10 without spin, then relaxed each glass's atoms and volume at 0 K. Springs kept the hot anions from pairing. So fast a quench leaves more disorder than a real glass has, and the composition may really crystallise or unmix.", "cells": 6, "density": {"method": "The volume that VASP's r²SCAN+rVV10 gave after the learned potential's quench.", "known_error": "It was 4% from the measured density (root mean square) in 45 oxide glasses and dense films.", "g_per_cm3": 6.24}, "thermal_conductivity": {"method": "Calculated by the harmonic theory of Allen and Feldman, in r²SCAN+rVV10 without spin, by our plane-wave PAW DFT code. That relaxed each cell's atoms again at its volume, to 0.003 eV/Å, and found its force constants by perturbation theory, at 500 eV and Γ. They were interpolated to 4×4×4 wavevectors, with the long-ranged forces of the Born charges. A mode's diffusivity sums its couplings to the others by the heat flux, and we gave that sum's delta function a Gaussian's standard deviation of 1.1 to 1.2 meV, which is four spacings of the lower half of the modes. The modes have Bose–Einstein statistics, and the structure is frozen at every temperature. Anharmonicity, the long free paths of sound waves, any electrons' heat and a film's interfaces are left out.", "known_error": "It usually reads low, and it failed its check on films. For about 55 bulk oxide glasses at room temperature, it gave a median 0.8 of the measured value, and 0.65 to 1.1 for eight in ten. About a quarter of those were measured as diffusivities, which we multiplied by our own heat capacities. For 19 oxide and nitride films the median was 0.8 too, but that range was 0.5 to 1.6, and it predicted the changes between one laboratory's films no better than assuming none. In–Zn and In–Ga–Zn oxides read 0.45 to 0.75, and no oxide of Hf or Zr could be checked. Other temperatures are nearly unchecked, and the cold values can be much lower still, as Si₃N₄'s was at 100 K.", "numerical_tests": "In tests on three to fourteen oxide cells each, other k-points, a higher cutoff or HSE06 moved the value at 300 K by under 2%. Twice the atoms moved Al₂O₃'s by 2%, and SiO₂'s by −1 ± 8%. VASP's force constants, with our own sum, agreed within 3% in two cells.", "cautions": ["Some of these results are doubtful; see the notes after them."], "at_300_k_w_per_m_k": 0.743, "its_standard_error_over_the_cells": 0.007, "by_cell_at_300_k_w_per_m_k": {"1": 0.755, "2": 0.762, "3": 0.737, "4": 0.738, "5": 0.75, "6": 0.714}, "thermal_diffusivity_at_300_k_mm2_per_s": 0.329, "by_temperature_w_per_m_k": {"100 K": 0.369, "150 K": 0.51, "200 K": 0.614, "250 K": 0.689, "300 K": 0.743, "400 K": 0.81, "500 K": 0.847, "600 K": 0.87}, "notes_on_the_results": {"cautions": ["In cells 2 and 3, some interpolated modes away from Γ are imaginary, and are left out."]}}, "minimum_thermal_conductivity": {"method": "Cahill and Pohl's formula, for comparison, with the speeds of sound from Voigt's averages of VASP's r²SCAN+rVV10 elastic constants. For those a learned potential proposed how the ions follow a strain.", "known_error": "For about 75 oxides and nitrides, the value at 300 K was a median 1.0 times the measured one, and 0.7 to 1.6 for eight in ten. Such cells' Young's moduli average about a fifth under the measured ones, so the speeds are probably a tenth low.", "longitudinal_and_transverse_speeds_km_per_s": [4.94, 2.54], "at_300_k_w_per_m_k": 0.88, "at_high_temperature_w_per_m_k": 0.98}, "thermodynamics": {"method": "Our harmonic sums over the same r²SCAN+rVV10 modes of our DFT code, at constant volume.", "known_error": "They weren't checked against measurements. They leave out anharmonicity, expansion, the glass transition and the configurational entropy.", "heat_capacity_j_per_g_k": {"100 K": 0.155, "150 K": 0.228, "200 K": 0.285, "250 K": 0.329, "300 K": 0.362, "400 K": 0.405, "500 K": 0.431, "600 K": 0.447}, "vibrational_entropy_at_300_k_j_per_k_and_mole_of_atoms": 20.0, "zero_point_energy_mev_per_atom": 71.6}, "vibrations": {"method": "Our sums over the same harmonic r²SCAN+rVV10 modes and Allen–Feldman diffusivities of our DFT code, with the cells pooled. A participation ratio is 1 where all atoms share a mode's energy equally.", "known_error": "They weren't checked against measurements. In four cells of various glasses, VASP's wavenumbers agreed within about 5 cm⁻¹ (root mean square). So small a cell describes the lowest band poorly, and overstates a localised mode's participation ratio.", "columns": ["per cent of the modes", "their mean diffusivity in mm²/s", "per cent of the conductivity at 300 K", "their mean participation ratio at Γ", "per cent of the infrared intensity at Γ, by the Born charges of every cell"], "by_wavenumber_per_cm": {"0 to 100": [10.6, 0.499, 21.6, 0.19, 1.4], "100 to 200": [18.3, 0.346, 25.0, 0.32, 7.6], "200 to 300": [14.8, 0.294, 15.9, 0.39, 14.0], "300 to 400": [13.9, 0.313, 14.2, 0.37, 18.7], "400 to 500": [12.6, 0.31, 11.1, 0.33, 15.7], "500 to 600": [9.6, 0.285, 6.5, 0.29, 12.2], "600 to 700": [6.9, 0.235, 3.1, 0.23, 9.1], "700 to 800": [6.3, 0.179, 1.7, 0.16, 8.2], "800 to 900": [3.7, 0.134, 0.6, 0.09, 5.9], "900 to 1000": [2.2, 0.062, 0.1, 0.05, 4.0], "1000 to 1100": [1.2, 0.051, 0.0, 0.03, 3.0], "1100 to 1200": [0.1, 0.023, 0.0, 0.02, 0.2]}}, "dielectric_response": {"method": "Perturbation theory in r²SCAN+rVV10 by our DFT code, on a shifted 2×2×2 mesh, with the ions' part from the harmonic modes at Γ. One soft mode can dominate that part in a cell, so these are medians over every cell.", "known_error": "These weren't themselves checked against measurements. In 356 oxide cells both constants were a median 2% above those of a method in VASP, whose static constant erred by about 25% against measured oxides. That one was 1.6 to 1.8 times too high for five of nine films with much La or Zr, and only 0.4 to 0.6 of the four highest measured constants, those of Nb₂O₅, SrTa₂O₆, LaLuO₃ and a bismuth borate.", "electronic_dielectric_constant": 3.7, "static_dielectric_constant": 16.8, "mean_born_charges_e": {"Al": 2.81, "Hf": 4.7, "La": 4.1, "O": -2.27, "Si": 3.28}}, "run_times": ["r²SCAN+rVV10 relaxation, perturbation theory with a field and Allen–Feldman sums in our DFT code, 6 runs (100 to 103 atoms): 589 to 1,074 s each on 16 vCPUs (AMD EPYC, Intel Xeon)."]}